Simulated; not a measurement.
{"formula": "BaSr2Sn6", "space_group": "P6/mmm", "property": "orbital make-up of the electronic states", "method": {"name": "r²SCAN, with Löwdin's projections of the states", "program": "our DFT code", "known_error": "In our tests on 61 crystals, our DFT code and VASP agreed within 0.05 eV on a centre and 1 point on a share nine times in ten, but another choice of orbitals often changes a share by 10 to 60% of itself, and typically moves a centre by 0.1 eV, or by 0.3 for an early metal's d and 0.7 for a metal's p."}, "notes": ["Our DFT code projects the states on free atoms' orbitals, made orthogonal by Löwdin's method, and our own script averages over energy, so counts and shares are approximate.", "A shell's centre is the mean energy of the middle 80% of its filled states, over all its element's atoms, and its marks are the means around their 10% and 90% points. Its count includes its share of the bonds, so a formally empty shell has one too.", "Energies are from the Fermi level, and states are counted down to −17 eV. A shell may have gaps between its marks, so its centre is a mean and needn't be a level. Weight in a distant band can pull a mark far out, and the centre too.", "Densities of states are of both spins, and are converged to about 5%, except beside narrow peaks and in dips. Those at the Fermi level are averaged over about 0.1 eV, so beside a steep edge they take in its tail.", "The rest of the states lies in shells that aren't named, such as most elements' outer s, or in no orbital, as between the atoms. Most metals' empty p shells aren't projected on, so their neighbours' counts and shares take in part of that weight.", "The empty d shells of Ba and Sr are projected on for the shares, and not for the counts.", "The d shells of Ba and Sr are wide enough to take in part of the neighbours' states, so their weight at the Fermi level can be too high.", "These states are calculated without spin–orbit coupling, which would split Ba 5p and Sn 5p."], "structure": {"cell": {"a": 8.707, "c": 4.682}, "sites": [["Ba", "1a", 0, 0, 0], ["Sr", "2c", "1/3", "2/3", 0], ["Sn", "6k", 0.336, 0, 0.5]], "relaxed_in": "r²SCAN", "starting_structure": "a calculated one from the Alexandria database"}, "values": {"filled_shells": {"Ba 5p": {"electrons_per_atom": 6.0, "centre_eV": -13.93, "lower_mark_eV": -14.1, "upper_mark_eV": -13.7}, "Sn 5s": {"electrons_per_atom": 1.6, "centre_eV": -7.23, "lower_mark_eV": -9.4, "upper_mark_eV": -2.0}, "Sn 5p": {"electrons_per_atom": 3.1, "centre_eV": -2.47, "lower_mark_eV": -6.8, "upper_mark_eV": -0.5}}, "states_at_the_fermi_level_per_eV_per_atom": 0.42, "mean_states_per_eV_per_atom_in_ranges_from_the_fermi_level": {"−1.5 to 0 eV": 0.61, "−0.3 to 0 eV": 0.51, "0 to 0.3 eV": 0.41, "0 to 1.5 eV": 0.47}, "shares_at_the_fermi_level_percent": {"Sn 5p": 53, "Sn 5s": 18, "Sr 4d": 14, "Ba 5d": 9, "the rest": 6}, "states_at_the_fermi_level_per_eV_per_atom_of_its_element": {"Ba 5d": 0.33, "Sr 4d": 0.26, "Sn 5s": 0.11, "Sn 5p": 0.33}}, "ground_state": {"method": "r²SCAN", "program": "our DFT code", "energy_above_hull_meV_per_atom": 127, "magnetic_order": "none"}, "notes_on_the_results": {"notes": ["Within 1.5 eV of the Fermi level the density of states, per eV and atom and averaged over about 0.1 eV, is highest (0.80) at −0.80 eV. It stays above half of that from −1.43 to +0.33 eV. Within 1.5 eV of the Fermi level it is lowest (0.33) at the lower end of that range."]}, "run_times": {"this_property": ["Our DFT code, r²SCAN single point with density of states, 2 runs (9 atoms, 200 k-points, 1,134-point k-mesh for the density of states): 12 to 18 s each on 16 vCPUs (AMD EPYC).", "Of these, the runs added for the analysis of the shells (methods run: r²SCAN) used 4.8 vCPU-minutes.", "Of these, the runs added for the analysis of the Fermi level (methods run: r²SCAN) used 3.2 vCPU-minutes.", "A calculation may also rest on runs that weren't added for it."]}}